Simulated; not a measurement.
{"formula": "GaBO3", "space_group": "R-3c", "property": "spin–orbit splittings at the band edges", "method": {"name": "r²SCAN with spin–orbit coupling", "program": "dft", "known_error": "In our tests on 11 semiconductors with no atom heavier than tellurium, r²SCAN's split-off energies were typically 5% under the measured ones (in Carrier and Wei, arXiv:cond-mat/0403409), while its gaps are usually too narrow, and its spin splittings have had only one test against measurement (Sakano et al., arXiv:1205.3005)."}, "notes": ["The bands, and so the gap, were made self-consistent with spin–orbit coupling, with no atom moved.", "The crystal has an inversion, which with time reversal keeps every level twofold, so no band's spins are split.", "The remaining notes are on the crystal's structure and ground state.", "The gap in r²SCAN is typically 20 to 30% too narrow, by our tests."], "structure": {"cell": {"a": 4.572, "c": 14.198}, "sites": [["Ga", "6b", 0, 0, 0], ["B", "6a", 0, 0, 0.25], ["O", "18e", 0.301, 0, 0.25]], "relaxed_in": "r²SCAN", "starting_structure": "a measured one from the Crystallography Open Database"}, "values": {"r²SCAN_gap_without_the_coupling_eV": 5.03, "r²SCAN_gap_with_the_coupling_eV": 5.03, "valence_top_at": "Γ", "conduction_bottom_at": "Γ", "valence_spin_splitting_meV": 0, "valence_spin_splitting_coefficient_α_eV_Å": 0, "conduction_spin_splitting_meV": 0, "conduction_spin_splitting_coefficient_α_eV_Å": 0}, "ground_state": {"method": "r²SCAN", "program": "dft", "energy_above_hull_meV_per_atom": 0, "magnetic_order": "none"}, "notes_on_the_results": {"notes": ["Without the coupling, neither edge is a threefold level that lies clear of the other bands, so no split-off energy is given."]}, "run_times": {"this_property": ["r²SCAN+SOC single point with band energies (10 atoms, 100 k-points, with a search for the band edges): 12 s on 16 vCPUs (AMD EPYC)."]}}